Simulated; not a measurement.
{"formula": "Cs2MgGe3Se8", "space_group": "P2_12_12_1", "property": "relaxed structure and ground state", "method": {"name": "revPBE+D3", "program": "dft", "in_general": "The crystal is relaxed with density functional theory in a plane-wave PAW code, using revPBE+D3, with spin. That is revPBE, a GGA functional, with the D3(BJ) correction for dispersion forces. DFT starts from a learned potential's guess (PET-MAD or PET-OMat) where that lies near the starting structure, and from the starting structure too where the guess goes far. A few collinear magnetic orders are tried wherever a moment survives, and the relaxation keeps the starting symmetry unless such an order lowers it. All this is at 0 K, for perfectly ordered crystals, without zero-point energy, spin–orbit coupling or a Hubbard U."}, "structure": {"cell": {"a": 7.638, "b": 12.4, "c": 17.731}, "sites": [["Cs", "4a", 0.2359, 0.1816, 0.3472], ["Cs", "4a", 0.243, 0.121, 0.948], ["Mg", "4a", 0.0145, 0.0036, 0.6531], ["Ge", "4a", 0.0105, 0.5225, 0.3467], ["Ge", "4a", 0.239, 0.5535, 0.6771], ["Ge", "4a", 0.2391, 0.5679, 0.0175], ["Se", "4a", -0.0056, 0.393, 0.4501], ["Se", "4a", 0.0107, 0.9026, 0.2622], ["Se", "4a", 0.0108, 0.128, 0.7688], ["Se", "4a", 0.02, 0.1294, 0.5375], ["Se", "4a", 0.2285, 0.3634, 0.6448], ["Se", "4a", 0.2355, 0.1356, 0.15], ["Se", "4a", 0.2328, 0.3783, 0.049], ["Se", "4a", 0.2399, 0.3696, 0.8412]], "relaxed_in": "revPBE+D3", "starting_structure": "a measured one from the Crystallography Open Database", "before_relaxation": {"space_group": "P2_12_12_1", "cell": {"a": 7.663, "b": 12.724, "c": 17.772}, "sites": [["Cs", "4a", 0.2306, 0.1874, 0.3483], ["Cs", "4a", 0.2442, 0.1261, 0.9462], ["Mg", "4a", 0.0193, 0.001, 0.6524], ["Ge", "4a", 0.0168, 0.5255, 0.3467], ["Ge", "4a", 0.235, 0.5501, 0.6776], ["Ge", "4a", 0.2399, 0.56, 0.017], ["Se", "4a", 0, 0.4027, 0.4497], ["Se", "4a", 0.0038, 0.9127, 0.2622], ["Se", "4a", 0.0089, 0.1212, 0.7677], ["Se", "4a", 0.0154, 0.1207, 0.5353], ["Se", "4a", 0.221, 0.3694, 0.6402], ["Se", "4a", 0.2285, 0.1313, 0.1501], ["Se", "4a", 0.2341, 0.3796, 0.053], ["Se", "4a", 0.2365, 0.3719, 0.8435]]}}, "values": {"volume_Å3_per_atom": 29.99, "density_g_per_cm3": 4.51, "formation_energy_eV_per_atom": -0.694, "band_gap_eV": 1.43, "least_direct_gap_eV": 1.43, "magnetic_order": "none"}, "measured": ["Measured at an unlisted temperature: a = 7.663 Å, b = 12.724 Å and c = 17.772 Å (Morris et al., Chemistry of Materials, 2013; COD 4001805). The relaxed volume is 3.1% smaller. In the measured cell, the relaxed fractional coordinates put every atom within 0.14 Å of its measured place. One Cs atom's nearest Cs in the measured crystal lies at 4.36 Å, and in the relaxed one those two lie 4.16 Å apart. Either the calculation or the measurement may be at fault, since published coordinates are often much less sure than the cell."], "notes_on_the_results": {"notes": ["Relaxed Cs₂MgGe₃Se₈: space group P2_12_12_1, 56 atoms in the primitive cell, 29.99 Å³ per atom, 4.51 g/cm³", "Neighbours: Cs1 has 10 Se at 3.54 to 4.20 Å and 1 Cs at 4.16 Å [1 more Se at 4.52 Å]. Cs2 has 9 Se at 3.59 to 3.93 Å. Mg has 4 Se (1 at 2.56, 2 at 2.57 and 1 at 2.58 Å) [MgSe₄ tetrahedron, angles 97 to 116°]. Ge1, Ge2 and Ge3 have 4 Se at 2.33 to 2.44 Å [GeSe₄ tetrahedron, angles 97 to 117°]. Se1, Se2 and Se7 have 2 Ge at 2.40 to 2.44 Å (83 to 101° apart) and 3 Cs at 3.66 to 4.20 Å. Se3 and Se6 have 1 Ge at 2.33 to 2.35 Å, 1 Mg at 2.57 Å and 2 Cs at 3.54 to 3.77 Å. Se4 has 1 Ge at 2.33 Å, 1 Mg at 2.58 Å and 3 Cs (1 at 3.79, 1 at 3.81 and 1 at 3.93 Å). Se5 has 2 Ge at 2.43 Å (83° apart) and 2 Cs at 3.81 and 3.92 Å. Se8 has 1 Ge at 2.33 Å, 1 Mg at 2.56 Å and 1 Cs at 3.62 Å. The shortest Ge–Ge distance is 3.21 Å and Mg–Ge 3.63 Å.", "Formation energy: −0.694 eV per atom, from bcc Cs (space group Im-3m), hcp Mg (space group P6_3/mmc), Ge (space group Fd-3m) and trigonal Se (space group P3_121).", "Magnetism: no moments survive from a start with parallel spins.", "Band gap (revPBE+D3): 1.43 eV, direct, at Γ."]}, "run_times": {"this_calculation": ["The learned potential PET-MAD, first guess at the structure, which DFT may not use (56 atoms): 18 s on 4 vCPUs (AMD EPYC).", "revPBE+D3 single point, 2 runs (56 atoms): 53 s (6 k-points, spin-polarised) and 65 s (45 k-points) on 16 vCPUs.", "revPBE+D3 relaxation (56 atoms, 6 k-points, 7 steps): 41 s on 16 vCPUs (AMD EPYC).", "revPBE+D3 single point with band energies, 3 runs (56 atoms, 8 k-points): from 42 s (bands at 4 k-points) to 2.2 min (bands at 28 k-points) on 16 vCPUs, summing to 3.6 min.", "s-dftd3, D3 dispersion energies at several volumes (56 atoms): 1 s on 4 vCPUs (AMD EPYC).", "Together these used 1.7 vCPU-hours."]}}